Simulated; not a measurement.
{"formula": "LaGe", "space_group": "Cmcm", "property": "orbital make-up of the electronic states", "method": {"name": "r²SCAN, with Löwdin's projections of the states", "program": "our DFT code", "known_error": "In our tests on 61 crystals, our DFT code and VASP agreed within 0.05 eV on a centre and 1 point on a share nine times in ten, but another choice of orbitals often changes a share by 10 to 60% of itself, and typically moves a centre by 0.1 eV, or by 0.3 for an early metal's d and 0.7 for a metal's p."}, "notes": ["Our DFT code projects the states on free atoms' orbitals, made orthogonal by Löwdin's method, and our own script averages over energy, so counts and shares are approximate.", "A shell's centre is the mean energy of the middle 80% of its filled states, over all its element's atoms, and its marks are the means around their 10% and 90% points. Its count includes its share of the bonds, so a formally empty shell has one too.", "Energies are from the Fermi level, and states are counted down to −12 eV, or −17 for La 5d, Ge 4s and Ge 4p. A shell may have gaps between its marks, so its centre is a mean and needn't be a level. Weight in a distant band can pull a mark far out, and the centre too.", "Densities of states are of both spins, and are converged to about 5%, except beside narrow peaks and in dips. Those at the Fermi level are averaged over about 0.1 eV, so beside a steep edge they take in its tail.", "The rest of the states lies in shells that aren't named, such as most elements' outer s, or in no orbital, as between the atoms. Most metals' empty p shells aren't projected on, so their neighbours' counts and shares take in part of that weight.", "The d shell of La is wide enough to take in part of the neighbours' states, so its weight in the filled states and at the Fermi level can be too high.", "The f shell of La is empty in the free atom, so its count is mixed in from other states, and its weight in the filled states and at the Fermi level depends much on the projection.", "The remaining notes are on the crystal's structure and ground state.", "A crystal with this formula and space group has been made, but this one began from another, predicted structure, and needn't have the same arrangement of atoms."], "caution": "The crystal's structure or ground state is in some doubt; see the notes after the results.", "values": {"filled_shells": {"La 5d": {"electrons_per_atom": 2.2, "centre_eV": -1.91, "lower_mark_eV": -6.6, "upper_mark_eV": -0.3}, "La 4f": {"electrons_per_atom": 0.1, "centre_eV": -1.64, "lower_mark_eV": -5.0, "upper_mark_eV": -0.2}, "Ge 4s": {"electrons_per_atom": 1.3, "centre_eV": -8.43, "lower_mark_eV": -10.2, "upper_mark_eV": -5.7}, "Ge 4p": {"electrons_per_atom": 2.7, "centre_eV": -2.47, "lower_mark_eV": -5.3, "upper_mark_eV": -1.2}}, "states_at_the_fermi_level_per_eV_per_atom": 0.55, "mean_states_per_eV_per_atom_in_ranges_from_the_fermi_level": {"−1.5 to 0 eV": 0.5, "−0.3 to 0 eV": 0.48, "0 to 0.3 eV": 0.69, "0 to 1.5 eV": 0.82}, "shares_at_the_fermi_level_percent": {"La 5d": 64, "Ge 4p": 20, "La 4f": 8, "Ge 4s": 3, "the rest": 6}, "states_at_the_fermi_level_per_eV_per_atom_of_its_element": {"La 5d": 0.7, "La 4f": 0.085, "Ge 4s": 0.029, "Ge 4p": 0.22}}, "structure": {"cell": {"a": 4.578, "b": 11.439, "c": 4.13}, "sites": [["La", "4c", 0, 0.1404, 0.25], ["Ge", "4c", 0, 0.4254, 0.25]], "relaxed_in": "r²SCAN", "starting_structure": "a calculated one from the Alexandria database"}, "ground_state": {"method": "r²SCAN", "program": "our DFT code", "energy_above_hull_meV_per_atom": 11, "magnetic_order": "antiferromagnetic"}, "notes_on_the_results": {"notes": ["Within 1.5 eV of the Fermi level the density of states, per eV and atom and averaged over about 0.1 eV, is highest (1.68) at the upper end of that range. Within 1.5 eV of the Fermi level it is lowest (0.21) at −1.05 eV.", "The remaining notes are on the crystal's structure and ground state.", "The crystal lies 11 meV per atom above another structure of this formula, a measured one (COD 7222537) in space group Cmcm too but with its atoms arranged differently.", "Only some starts reach its moments, and DFT often gives such a metal moments that the real one lacks, so this one's may not be real."]}, "run_times": {"this_property": ["Our DFT code, r²SCAN single point with density of states (8 atoms, 216 k-points, 1,344-point k-mesh for the density of states, spin-polarised): 55 s on 16 vCPUs (Intel Xeon)."]}}